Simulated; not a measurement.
{"formula": "NaCoCrF6", "space_group": "P-31c", "property": "refractive index and optical absorption", "method": {"name": "r²SCAN+U by independent particles, moved to HSE06's gap, without excitons, local fields, phonons or spin–orbit coupling", "program": "dft", "known_error": "We have no test on magnets, and in our tests on 54 other crystals with direct gaps over 1.2 eV, it missed the refractive index measured below the gap by 3% on average."}, "notes": ["In a magnet one shift for all transitions is crude, and those within an ion's own shell, which colour many such crystals, are missing.", "The onsets share the error of HSE06's gap. In our tests on 44 magnetic insulators of 3d metals, HSE06 missed the measured gap, mostly an edge of absorption, by 0.7 eV on average, and was usually too wide.", "The remaining notes are on the crystal's structure and ground state.", "In our tests on five chlorides and bromides, the gap in r²SCAN with a U was up to 1.5 eV too narrow. We have tested no fluoride, whose gap may be several eV too narrow.", "r²SCAN+U can choose the wrong magnetic order, or give one to a crystal that really has none."], "caution": "The crystal's structure or ground state is in some doubt; see the notes after the results.", "structure": {"cell": {"a": 5.24, "c": 9.544}, "sites": [["Na", "2b", 0, 0, 0], ["Co", "2c", "1/3", "2/3", 0.25], ["Cr", "2d", "2/3", "1/3", 0.25], ["F", "12i", 0.0188, 0.3663, 0.6411]], "relaxed_in": "r²SCAN+U (U = 2.3 eV on Co and 1 eV on Cr)", "starting_structure": "a calculated one from the Alexandria database"}, "values": {"refractive_index_at_long_wavelengths": 1.49, "electronic_permittivity": 2.23, "refractive_index_at_589_nm": 1.5, "refractive_index_at_589_nm_by_polarisation": {"across c": 1.52, "along c": 1.47}, "birefringence_at_long_wavelengths": 0.043, "birefringence_at_589_nm": 0.046, "abbe_number": 61, "onset_of_direct_absorption_at_1_per_μm_eV": 5.37, "onset_above_band_gap_eV": 0.15, "onset_of_direct_absorption_at_10_per_μm_eV": 6.3, "direct_absorption_at_589_nm_per_μm": 0, "efficiency_of_an_ideal_solar_cell_0.5_μm_thick_by_direct_absorption_percent": 0.0}, "ground_state": {"method": "r²SCAN+U", "program": "dft", "energy_above_hull_meV_per_atom": 7, "magnetic_order": "ferromagnetic", "kind_of_order_is_decided_in_this_method": false}, "notes_on_the_results": {"notes": ["Every transition is moved up by 1.11 eV, which makes the least direct gap 5.22 eV, as in HSE06. That is also its band gap.", "The transition across r²SCAN+U's least direct gap, at M, is forbidden or nearly so: its Kane energy 2|p|²/m is under 0.01 eV. No transition at that point up to 3.0 eV higher has a mean Kane energy of 1 eV.", "Up to 12 eV, the mean ε₂, smoothed by 0.1 eV, has 5 peaks, of which the lowest in energy and the most prominent are 0.33 at 6.3 eV, 2.3 at 8.5 eV, 2.9 at 9.7 eV and 2.2 at 10.8 eV.", "The remaining notes are on the crystal's structure and ground state.", "The magnetic order is undecided, since the lowest states are too close to rank with confidence."]}, "run_times": {"this_property": ["HSE06 single point with band energies (18 atoms, 32 k-points, bands at 2 k-points, spin-polarised): 94 s on 16 vCPUs (Intel Xeon).", "r²SCAN+U single point with independent-particle optics (18 atoms, 196 k-points, 159 bands, k·p interpolation between the k-points, spin-polarised): 72 s on 16 vCPUs (Intel Xeon).", "r²SCAN+U single point with independent-particle optics (18 atoms, 196 k-points, 1 k-point for the optics, 51 empty bands, spin-polarised): 42 s on 16 vCPUs (Intel Xeon).", "Together these used 55 vCPU-minutes."]}}